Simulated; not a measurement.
{"formula": "RaCoTeO6", "space_group": "C2", "property": "magnetic ordering temperature, exchange couplings and magnons", "method": {"name": "r²SCAN+U (U = 2.3 eV on Co) fit to collinear orders' energies, with a classical Monte Carlo", "program": "The DFT code and UppASD 6.0.2", "known_error": "On oxides and fluorides with a U it was mostly too low, and came within a quarter of the measured ordering temperature for 7 of 9 in our first test but only 1 of 11 in a second, where it gave 0.1 to 2 times the measured one, and it was far too high for a ferromagnetic iodide."}, "notes": ["The couplings are from the energies of collinear orders, with the relaxed crystal held. 16 runs were made, in cells of up to 36 atoms. The k-meshes have 18 to 36 points.", "The magnons are from linear spin-wave theory without anisotropy.", "The Curie–Weiss temperature is much rougher than an ordering temperature, and can have the wrong sign where couplings compete.", "A coupling's neighbours are the number of such pairs that an atom of its first site has, on average.", "With the same couplings, quantum spins S would have mean-field and Curie–Weiss temperatures (S + 1)/S times as large as these classical ones.", "With a U the couplings and magnons may still be too strong. Classical spins order too low, which can hide that in the temperature.", "The values leave out spin–orbit coupling.", "The remaining notes are on the crystal's structure and ground state.", "The crystal's structure is within 0.1 Å of space group P312.", "Nearly all the compounds of Ra from which the hull is built are copies of like elements' compounds, so a missing competing phase is likelier than usual.", "In our tests on oxides, the gap in r²SCAN with a U missed measured ones by 0.5 eV on average, and was about as often too wide as too narrow.", "r²SCAN+U can choose the wrong magnetic order, or give one to a crystal that really has none.", "With a U, an order of the d orbitals can distort a crystal far more than it really does."], "caution": "Some of these results are doubtful; see the notes after them.", "structure": {"cell": {"a": 5.101, "b": 8.762, "c": 6.015, "beta": 90.54}, "sites": [["Ra", "2a", 0, 0, 0], ["Co", "2b", 0, 0.6701, 0.5], ["Te", "2b", 0, 0.3329, 0.5], ["O", "4c", 0.1097, 0.5032, 0.6806], ["O", "4c", 0.1888, 0.8024, 0.6799], ["O", "4c", 0.1976, 0.1918, 0.681]], "relaxed_in": "r²SCAN+U (U = 2.3 eV on Co)", "starting_structure": "a guess, made by putting other elements into another crystal's structure, with its cell estimated from like compounds, by learned potentials and a fit to DFT's volumes"}, "values": {"neel_temperature_K": 3.8, "mean_field_temperature_K": 5.5, "curie_weiss_temperature_K": -3.5, "model_keeps_the_order": true, "magnon_bandwidth_meV": 3.5, "fastest_magnon_speed_km_per_s": 1.5, "slowest_magnon_speed_km_per_s": 0.66, "mean_spins_with_what_they_induce_μB": {"Co": 1.0}, "chief_couplings": [{"pair": "Co–Co", "distance_Å": 5.07, "neighbours": 4, "spins": "opposed", "J_meV": -0.26}, {"pair": "Co–Co", "distance_Å": 5.1, "neighbours": 2, "spins": "parallel", "J_meV": 0.13}, {"pair": "Co–Co", "distance_Å": 7.85, "neighbours": 2, "spins": "opposed", "J_meV": -0.07}, {"pair": "Co–Co", "distance_Å": 7.85, "neighbours": 4, "spins": "parallel", "J_meV": -0.01}, {"pair": "Co–Co", "distance_Å": 7.89, "neighbours": 4, "spins": "parallel", "J_meV": 0.01}]}, "ground_state": {"method": "r²SCAN+U", "program": "dft", "energy_above_hull_meV_per_atom": 4, "magnetic_order": "antiferromagnetic"}, "notes_on_the_results": {"notes": ["They are fitted to E = −Σ J e·e over pairs of unit vectors, so a positive J favours parallel spins. There are 7 couplings, out to 8.8 Å, which take in those of longer bonds. Of the couplings, 2 are too small to tell from none, and taken as none. The fit has no separate term for one bond within that reach, at 7.92 Å, so its coupling is either missing or taken in by others. The fit misses the energies by 0.00 meV per spin, where those energies span 1.2 meV per spin.", "All of one atom's couplings add up to: Co +1.43 meV. In such a sum each counts as positive where it favours this order. In the model, parallel spins lie 1.2 meV per spin above this order, with the structure held.", "In the model this order is stable against every small turn, so no spiral, canting or other order lies lower.", "The remaining notes are on the crystal's structure and ground state.", "The crystal's relaxation began in space group P312 with 9 atoms in the primitive cell, and didn't keep that symmetry."]}, "run_times": {"this_property": ["r²SCAN+U single point, 2 runs (18 atoms, 36 k-points, spin-polarised): 2.8 to 3.3 min each on 4 vCPUs (Intel Xeon).", "r²SCAN+U single point, 14 runs (36 atoms, spin-polarised): from 38 s (18 k-points) to 2.6 min (24 k-points) on 16 vCPUs, summing to 20 min.", "UppASD, classical Heisenberg Monte Carlo temperature scan with the model's ground state and spin waves (2 spins and 16 couplings per cell, supercells of some thousands of spins): 16 s on 16 vCPUs (AMD EPYC).", "Together these used 5.9 vCPU-hours."]}}